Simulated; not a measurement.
{"formula": "SrTi2As2O", "space_group": "P4/mmm", "property": "a calculation that gave no result", "of": {"calculation": "magnetocrystalline anisotropy", "settings": {"functional": "r2SCAN", "self-consistent": false}}, "method": {"name": "magnetocrystalline anisotropy, for the crystal as relaxed in r²SCAN", "program": "dft"}, "caution": "The crystal's structure or ground state is in some doubt; see the notes after the results.", "structure": {"cell": {"a": 4.015, "c": 7.127}, "sites": [["Sr", "1a", 0, 0, 0], ["Ti", "2e", 0, 0.5, 0.5], ["As", "2h", 0.5, 0.5, 0.2476], ["O", "1b", 0, 0, 0.5]], "relaxed_in": "r²SCAN", "starting_structure": "a calculated one, made by putting other elements into a structure from the Materials Project or the Crystallography Open Database and relaxing it with the learned potential PET-OMat"}, "ground_state": {"method": "r²SCAN", "program": "dft", "energy_above_hull_meV_per_atom": 31, "magnetic_order": "antiferromagnetic"}, "notes_on_the_results": {"notes": ["The anisotropy is not settled, since the spins' response to spin–orbit coupling could not be solved.", "The remaining notes are on the crystal's structure and ground state.", "DFT often gives a metal weak moments that the real one lacks, so this one's may not be real.", "In its magnetic order, a distortion shifts atoms by up to 0.02 Å, which is averaged out in the structure that is given."]}, "run_times": {"this_calculation": ["r²SCAN single point with force-theorem magnetic anisotropy, stopped by an error (24 atoms, 5×5×5 k-mesh, spin-polarised): 80 s on 16 vCPUs (AMD EPYC)."]}}